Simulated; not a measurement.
{"formula": "ScTaO4", "space_group": "P2/c", "property": "a calculation that gave no result", "of": {"calculation": "a search for hops in a learned potential", "settings": {"ion": "O", "by": "interstitial"}}, "method": {"name": "a search for hops in a learned potential, for the crystal as relaxed in r²SCAN", "program": "UPET 0.3.1, and the DFT code"}, "notes": ["The remaining notes are on the crystal's structure and ground state.", "In a wide-gap oxide of Ti, V, Nb, Ta, Mo or W, the gap in r²SCAN is typically 0 to 15% below the measured edge of absorption, by our tests."], "caution": "The crystal's structure or ground state is in some doubt; see the notes after the results.", "structure": {"cell": {"a": 4.807, "b": 5.69, "c": 5.11, "beta": 91.42}, "sites": [["Sc", "2e", 0, 0.1771, 0.25], ["Ta", "2f", 0.5, 0.6778, 0.25], ["O", "4g", 0.2358, 0.1159, 0.5944], ["O", "4g", 0.2824, 0.3932, 0.0646]], "relaxed_in": "r²SCAN", "starting_structure": "a calculated one from the Materials Project"}, "ground_state": {"method": "r²SCAN", "program": "dft", "energy_above_hull_meV_per_atom": 0, "magnetic_order": "none"}, "notes_on_the_results": {"notes": ["No barrier is given for interstitial O, since the search in the learned potential failed to reach the saddle of a hop that may decide the barrier, and a second search, in PET-OMat, gave no sound path either. So DFT had no sound path to calculate. The search ran in the learned potential PET-MAD, in a supercell of 48 atoms that repeats every 9.0 Å, with the crystal's lattice held. The interstitial and its saddles were then relaxed again in a cell of 288 atoms (15.3 Å), whose energies are given. The potential has no notion of charge. The interstitial can rest in several forms. Form A is at (0.62, 0.09, 0.01), with 1 Ta at 2.03 Å, 1 Sc at 2.18 Å and 1 O at 1.48 Å. Form B, which is 0.09 eV higher, is at (0.15, 0.58, 0.47), with 1 Ta at 2.13 Å, 1 Sc at 2.16 Å and 1 O at 1.48 Å. Energies are counted from the interstitial's lowest form. The interstitial's lowest hops are one from form A to form A, in which 2 atoms move together, by 3.69 and 0.90 Å, with its saddle at 0.47 eV (1.10 in the smaller cell); one from form B to form B, in which 2 atoms move together, by 2.95 and 0.82 Å, at 0.97 eV in the smaller cell; one from form A to form B, in which 2 atoms move together, by 2.38 and 0.82 Å, at 1.32 eV in the smaller cell; one from form A to form B, in which 2 atoms move together, by 2.62 and 2.42 Å, at 1.74 eV in the smaller cell. A saddle that is given only for the smaller cell couldn't be followed into the larger. Of 35 candidate hops, 4 were followed to a saddle. As the potential relaxes them, without DFT, the hops that it followed to a saddle cross the crystal along [2 0 −1] at 1.32 eV, which is at best an upper limit. That figure doesn't count as a value. Halfway along, and roughly relaxed by the potential in the smaller cell, 2 hops whose saddles weren't reached lie at 0.14 eV and 0.18 eV. The search broke down there, so that is no result. Their bands had their highest images at 15.28 eV and 5.85 eV when given up, which is no result either. The search was then repeated with PET-OMat as the potential. As the potential relaxes them, without DFT, the hops that it followed to a saddle cross the crystal along b at 0.95 eV, which is at best an upper limit. That figure doesn't count as a value. Halfway along, and roughly relaxed by the potential in the smaller cell, 3 hops whose saddles weren't reached lie at 0.00 eV, 0.13 eV and 0.14 eV. The search broke down there, so that is no result. Their bands had their highest images at 1.23 eV, 1.07 eV and 12.55 eV when given up, which is no result either. Every barrier, place, length and energy here, but the perfect crystal's, comes from structures that the learned potential relaxed and DFT didn't. Fixed settings of the search for hops, unless a run says otherwise: BFGS relaxes the defect's forms to 0.015 eV/Å or for 150 steps, whichever comes first. A band starts with 5 to 9 images between its ends, and has springs of 1 eV/Å² and the improved tangent. FIRE moves it to 0.3 eV/Å or for 25 steps, and then, with its top image climbing and looser limits for the others, to 0.04 eV/Å or for 80 steps. A band that passes a resting place is split there. A top image that hasn't settled is then moved on its own, by BFGS. A hop is given up if its ends relax to other places, if over 0.12 eV/Å is left on its top image, or if an atom jumps over 2.2 Å between images. In a larger cell BFGS relaxes each form and saddle to 0.01 eV/Å or for 110 steps, with a saddle kept from moving along its band. Any band still running 120 minutes into the search is stopped, and so is any relaxation at 180 minutes. Within one search, any second potential only recalculates the energies, with no atom moved, and its figures aren't given here.", "In hindsight, the atoms don't move in step in the hops whose moves are 2.38 and 0.82 Å; and 2.62 and 2.42 Å, though they're said to move together. At the top of each path, at least one of them has under a third of the fastest one's pace, for the length of its move.", "The remaining notes are on the crystal's structure and ground state.", "Learned potentials relaxed some other structures of this formula and put them higher, and DFT didn't calculate them, so one may still be lower."]}, "run_times": {"this_calculation": ["The learned potential PET-MAD, relaxations and nudged elastic bands for an interstitial's hops (49 atoms, at least 4 paths, minima and saddles relaxed again with 289 atoms): 40 min on 16 vCPUs (Intel Xeon).", "The learned potential PET-OMat, relaxations and nudged elastic bands for an interstitial's hops (49 atoms, at least 11 paths, minima and saddles relaxed again with 289 atoms): 64 min on 16 vCPUs (AMD EPYC).", "Together these used 28 vCPU-hours."]}}